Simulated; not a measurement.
{"formula": "Na2SnTeO6", "space_group": "P-31c", "property": "relaxed structure and formation energy", "method": {"name": "r²SCAN", "program": "dft", "known_error": "On oxides and halides in our tests, it missed measured formation enthalpies by 0.07 eV per atom and volumes by 1% on average. Its competing phases and elements may have used any of our builds. Put on one zero, their energies agreed within 0.13 meV per atom in nine of ten, but about one magnetic run in fifty ended in another state."}, "notes": ["A learned potential took the relaxation's first steps, and DFT finished it. No distortion of lower symmetry was looked for, except any that an order of spins or orbitals brings, so the crystal may be unstable against one.", "The values with spin–orbit coupling rest on a further run, with no atom moved. All the others leave it out.", "The hull is built from a list of measured and predicted phases of these elements, in the same method. Most of those were relaxed by a learned potential and then loosely by DFT, which in a few left the potential's cell as it was.", "The formation energy is relative to bcc Na, grey Sn, trigonal Te and O₂ molecules.", "The gap in r²SCAN is typically 20 to 30% too narrow, by our tests."], "values": {"formation_energy_eV_per_atom": -1.649, "energy_above_hull_meV_per_atom": 33, "cohesive_energy_eV_per_atom": 4.12, "band_gap_eV": 3.21, "gap_is_direct": false, "least_direct_gap_eV": 3.29, "density_g_per_cm3": 4.88, "volume_Å3_per_atom": 13.21, "magnetic_order": "none", "formation_energy_with_spin_orbit_eV_per_atom": -1.64, "band_gap_with_spin_orbit_eV": 3.21, "least_direct_gap_with_spin_orbit_eV": 3.29, "dimensions_of_bonding": 3, "is_polar": false, "nearest_neighbours_Å": {"Te–O": 1.95, "Sn–O": 2.06, "Na–O": 2.29}, "neighbours": {"Na": "6 O (3 at 2.29 and 3 at 2.70 Å) [NaO₆ octahedron, uneven bonds, angles 68 to 100°]", "Sn": "6 O at 2.06 Å [SnO₆ octahedron, angles 77 to 98°]", "Te": "6 O at 1.95 Å [TeO₆ octahedron, angles 83 to 98°]", "O": "1 Te at 1.95 Å, 1 Sn at 2.06 Å and 2 Na at 2.29 and 2.70 Å"}, "shortest_distances_of_other_pairs_Å": {"Na–Sn": 3.19, "Na–Na": 3.24}, "lowest_mixture_of_other_formulas": [{"formula": "Na2TeO4", "space_group": "P4_122", "share_of_atoms": 0.7, "formation_energy_eV_per_atom": -1.558, "structure_is_by_analogy": true}, {"formula": "SnO2", "space_group": "P4_2/mnm", "share_of_atoms": 0.3, "formation_energy_eV_per_atom": -1.869, "structure_is_from": "the Materials Project"}], "energy_above_that_mixture_meV_per_atom": 3}, "measured": ["Measured on Na2SnTeO6 (P21/c): volume 11.35 Å³/atom (diffraction)."], "structure": {"cell": {"a": 5.331, "c": 10.733}, "sites": [["Na", "4f", "1/3", "2/3", 0.5468], ["Sn", "2c", "1/3", "2/3", 0.25], ["Te", "2a", 0, 0, 0.25], ["O", "12i", 0.0396, 0.3171, 0.1459]], "relaxed_in": "r²SCAN", "before_relaxation": {"source": "a calculated one from the Materials Cloud three-dimensional crystals database, as copied in the data set Massive Atomic Diversity", "space_group": "P-31c", "cell": {"a": 5.398, "c": 10.828}, "sites": [["Na", "4f", "1/3", "2/3", 0.5483], ["Sn", "2c", "1/3", "2/3", 0.25], ["Te", "2a", 0, 0, 0.25], ["O", "12i", 0.0431, 0.3237, 0.144]]}}, "notes_on_the_results": {"notes": ["Through its 6 O, Na shares a face with 1 Sn, edges with 3 Na, and corners with 3 Sn and 6 Te. Through its 6 O, Sn shares faces with 2 Na, edges with 3 Te, and corners with 6 Na. Through its 6 O, Te shares edges with 3 Sn, and corners with 12 Na.", "The crystal lies 33 meV per atom above another structure of this formula, one from our own calculations in space group R3. That structure has a formation energy of −1.682 eV per atom and 13.0 Å³ per atom, and is listed with 10 atoms in its primitive cell. On its own mesh of k-points, that structure's gap is 3.4 eV in r²SCAN.", "Another structure of this formula, a measured one (COD 1521728) in space group P2_1/c, lies 10 meV per atom above the crystal.", "No moments survive from a start with parallel spins.", "The band gap is indirect, from a point near k = (0.33, 0.29, 0.5) to Γ. The least direct gap lies at Γ. Here k is in the reciprocal axes of the conventional cell."]}, "run_times": {"relaxation_and_ground_state": ["r²SCAN single point, 2 runs (20 atoms): 13 s (48 k-points, spin-polarised) and 17 s (196 k-points) on 4 vCPUs (AMD EPYC).", "r²SCAN relaxation (20 atoms, 48 k-points, 5 steps): 14 s on 4 vCPUs (AMD EPYC).", "r²SCAN single point with band energies, 2 runs (20 atoms, 48 k-points): 15 s (bands at 15 k-points) and 19 s (bands at 36 k-points) on 4 vCPUs (AMD EPYC).", "r²SCAN single point (20 atoms, 32 k-points): 9 s on 4 vCPUs (AMD EPYC).", "r²SCAN+SOC single point with band energies (20 atoms, 32 k-points, bands at 10 k-points): 10 s on 16 vCPUs (AMD EPYC).", "Together these used 8.5 vCPU-minutes."]}}